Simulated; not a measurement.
{"formula": "FeRuBr6", "space_group": "Cm", "property": "magnetic ground state among collinear orders", "method": {"name": "r²SCAN+U+rVV10 (U = 2.5 eV on Fe)", "program": "dft", "known_error": "On oxides and halides with a U in our tests, it told rightly whether a magnet has a net moment or is an antiferromagnet in 158 of 184, missed measured ordered moments by 0.3 μB on average, and gave an order to 10 of 11 that really have none. Its competing phases and elements may have used any of our builds. Put on one zero, their energies agreed within 0.13 meV per atom in nine of ten, but about one magnetic run in fifty ended in another state."}, "notes": ["The moments are spins alone, and a site's is that within a sphere whose radius is about 0.4 of its atom's shortest bond. That holds only a third to three quarters of a 4d or 5d ion's spin.", "A label such as Br1 counts that element's sites, in the structure's order."], "caution": "Some of these results are doubtful; see the notes after them.", "structure": {"cell": {"a": 6.489, "b": 11.213, "c": 6.043, "beta": 89.65}, "sites": [["Fe", "2a", 0, 0, 0], ["Ru", "2a", -0.0028, 0, 0.54], ["Br", "2a", 0.3204, 0, 0.7719], ["Br", "2a", 0.6939, 0, 0.2831], ["Br", "4b", 0.1517, 0.1527, 0.2882], ["Br", "4b", 0.3379, 0.3391, 0.7693]], "relaxed_in": "r²SCAN+U+rVV10 (U = 2.5 eV on Fe)", "starting_structure": "a guess, made by putting other elements into another crystal's structure, and relaxing or resizing it with learned potentials"}, "values": {"magnetic_order": "antiferromagnetic", "kind_of_order_is_decided_in_this_method": true, "net_moment_μB_per_formula_unit": 0.0, "site_moments_μB": {"Fe": [3.8, -3.8], "Ru": [1.1, -1.1], "Br1": [0.08, -0.08], "Br2": [0.05, -0.05], "Br4": [0.11, -0.11]}, "list_of_orders": [{"order": "the ground state's order (spins opposed in none of the Fe–Ru pairs at 2.81 Å, all at 3.23 Å, none of the Fe–Fe pairs at 6.49 Å and none at 6.51 Å)", "energy_meV_per_magnetic_atom": -12.1}, {"order": "spins opposed in none of the Fe–Ru pairs at 2.81 Å, all at 3.23 Å, 1/4 of the Fe–Fe pairs at 6.49 Å and half at 6.51 Å", "energy_meV_per_magnetic_atom": -11.6}, {"order": "spins opposed in none of the Fe–Ru pairs at 2.81 Å, all at 3.23 Å, half of the Fe–Fe pairs at 6.49 Å and none at 6.51 Å", "energy_meV_per_magnetic_atom": -11.4}, {"order": "parallel spins", "energy_meV_per_magnetic_atom": 0}, {"order": "spins opposed in all of the Fe–Ru pairs at 2.81 Å, all at 3.23 Å, all of the Fe–Fe pairs at 6.49 Å and none at 6.51 Å (0.5 μB on Ru)", "energy_meV_per_magnetic_atom": 46}, {"order": "Fe opposed to Ru (spins opposed in all of the Fe–Ru pairs at 2.81 Å, all at 3.23 Å, none of the Fe–Fe pairs at 6.49 Å and none at 6.51 Å) (0.5 μB on Ru)", "energy_meV_per_magnetic_atom": 50}]}, "ground_state": {"method": "r²SCAN+U+rVV10", "program": "dft", "energy_above_hull_meV_per_atom": 18}, "notes_on_the_results": {"notes": ["By their coarse meshes of k-points, the list's energies can be several meV off.", "The crystal's structure is within 0.1 Å of space group P31m.", "Spins are parallel out to 2.78 Å, and opposed in all of the Fe–Ru pairs at 3.26 Å. The spins form (001) layers 2.8 to 3.3 Å apart, two up and two down.", "This is the lowest state found from 23 collinear starts. The list's distances and energies, per Fe or Ru atom, are from rougher runs with fewer k-points, on the structure relaxed from parallel spins. With the two compared states relaxed and with the full k-points, this state lies 14.1 meV per Fe or Ru atom below parallel spins. The list leaves out further states, from −11.1 up.", "The electrons with a U may settle in several states, and this is the lowest that a search found in this cell.", "The crystal has moments on Ru, which has no U, and in our tests on such compounds so narrow a gap in r²SCAN+U+rVV10 was typically a seventh of HSE06's.", "The ground state leaves out spin–orbit coupling, which is strong on Ru, and can change or remove the moments, and with them the order and any gap."]}}